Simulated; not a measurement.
{"formula": "SmDyS2I2", "space_group": "Pmm2", "property": "band gap", "method": {"name": "HSE06, without phonons or spin–orbit coupling, but for the values that name the coupling", "program": "our DFT code", "known_error": "In our tests on six semiconductors with 4f electrons in the core, HSE06's gap was narrower than the measured one, mostly an edge of absorption, by 0.35 eV on average and by up to 0.6."}, "notes": ["HSE06's band edges were sought on its k-mesh, at points where the ground state's bands lie at or near their edges, and where its own levels pointed to a narrower gap. So a place that symmetry doesn't fix is usually taken from those bands, and is only rough.", "Real 4f levels can lie within the gap, and absorb light below it.", "Coordinates of k are in the reciprocal axes of the conventional cell.", "The remaining notes are on the crystal's structure and ground state.", "Sm and Dy are calculated as trivalent, with their 4f electrons held in the core, so those moments and levels are left out. Their PAW files are pslibrary's, regenerated with an added f projector that was set by agreement with VASP.", "Sm's empty 4f level may really lie below the conduction band, and narrow the gap.", "The ground state's values with spin–orbit coupling are our DFT code's without it, plus the changes that VASP finds in r²SCAN, since our DFT code can't add it with our PAW files that hold 4f electrons in the core."], "caution": "The crystal's structure or ground state is in some doubt; see the notes after the results.", "structure": {"cell": {"a": 4.219, "b": 5.377, "c": 9.203}, "sites": [["Sm", "1a", 0, 0, 0], ["Dy", "1d", 0.5, 0.5, 0.2491], ["S", "1b", 0, 0.5, 0.0603], ["S", "1c", 0.5, 0, 0.1991], ["I", "1b", 0, 0.5, 0.4861], ["I", "1c", 0.5, 0, 0.7554]], "relaxed_in": "r²SCAN+rVV10", "starting_structure": "a calculated one from the Open Quantum Materials Database"}, "values": {"band_gap_eV": 3.47, "gap_type": "indirect, but nearly direct", "valence_top_at": "near k = (0, 0.39, 0.5)", "conduction_bottom_at": "Γ", "least_direct_gap_eV": 3.49, "least_direct_gap_at": "Γ", "band_gap_with_spin_orbit_eV": 3.32, "least_direct_gap_with_spin_orbit_eV": 3.32}, "ground_state": {"method": "r²SCAN+rVV10", "program": "our DFT code", "energy_above_hull_meV_per_atom": 22, "band_gap_eV": 2.91, "band_gap_with_spin_orbit_eV": 2.76, "magnetic_order_without_4f_moments": "none"}, "notes_on_the_results": {"notes": ["The gap with spin–orbit coupling is HSE06's, less the 0.15 eV that the coupling takes from the gap in VASP's r²SCAN on this structure. That is only an estimate, and may be too wide, since VASP's band edges weren't searched for. The least direct gap with it is estimated in the same way. The coupling can't be added in our DFT code, since our PAW files with 4f electrons in the core are only scalar-relativistic.", "The remaining notes are on the crystal's structure and ground state.", "The ground state's band edges weren't searched for again with spin–orbit coupling, so its gap with that may be too wide."]}, "run_times": {"this_property": ["Our DFT code, HSE06 single point with band energies (6 atoms, 64 k-points, bands at 5 k-points): 2.3 min on 16 vCPUs (Intel Xeon)."]}}